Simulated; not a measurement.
{"formula": "LuHCl", "space_group": "R-3m", "property": "orbital make-up of the electronic states", "method": {"name": "r²SCAN+rVV10, with Löwdin's projections of the states", "program": "our DFT code", "known_error": "In our tests on 61 crystals, our DFT code and VASP agreed within 0.05 eV on a centre and 1 point on a share nine times in ten, but another choice of orbitals often changes a share by 10 to 60% of itself, and typically moves a centre by 0.1 eV, or by 0.3 for an early metal's d and 0.7 for a metal's p."}, "notes": ["Our DFT code projects the states on free atoms' orbitals, made orthogonal by Löwdin's method, and our own script averages over energy, so counts and shares are approximate.", "A shell's centre is the mean energy of the middle 80% of its filled states, over all its element's atoms, and its marks are the means around their 10% and 90% points. Its count includes its share of the bonds, so a formally empty shell has one too.", "Energies are from the Fermi level, and states are counted down to −12 eV, or −17 for Lu 5d and Cl 3p. A shell may have gaps between its marks, so its centre is a mean and needn't be a level. Weight in a distant band can pull a mark far out, and the centre too.", "Densities of states are of both spins, and are converged to about 5%, except beside narrow peaks and in dips. Those at the Fermi level are averaged over about 0.1 eV, so beside a steep edge they take in its tail.", "The rest of the states lies in shells that aren't named, such as most elements' outer s, or in no orbital, as between the atoms. Most metals' empty p shells aren't projected on, so their neighbours' counts and shares take in part of that weight.", "The d shell of Lu is wide enough to take in part of the neighbours' states, so its weight in the filled states and at the Fermi level can be too high.", "r²SCAN puts Lu's filled 4f levels too high, so their centre is too shallow.", "These states are calculated without spin–orbit coupling, which would split Lu 4f."], "structure": {"cell": {"a": 3.61, "c": 26.827}, "sites": [["Lu", "6c", 0, 0, 0.1182], ["H", "6c", 0, 0, 0.1969], ["Cl", "6c", 0, 0, 0.3891]], "relaxed_in": "r²SCAN+rVV10", "starting_structure": "a calculated one from the Materials Project"}, "values": {"filled_shells": {"Lu 5d": {"electrons_per_atom": 2.0, "centre_eV": -4.9, "lower_mark_eV": -8.1, "upper_mark_eV": -1.4}, "Lu 4f": {"electrons_per_atom": 14.0, "centre_eV": -6.44, "lower_mark_eV": -6.8, "upper_mark_eV": -6.2}, "H 1s": {"electrons_per_atom": 1.1, "centre_eV": -7.19, "lower_mark_eV": -9.0, "upper_mark_eV": -5.7}, "Cl 3p": {"electrons_per_atom": 5.3, "centre_eV": -6.8, "lower_mark_eV": -8.1, "upper_mark_eV": -5.8}}, "states_at_the_fermi_level_per_eV_per_atom": 0.14, "mean_states_per_eV_per_atom_in_ranges_from_the_fermi_level": {"−1.5 to 0 eV": 0.052, "−0.3 to 0 eV": 0.057, "0 to 0.3 eV": 0.2, "0 to 1.5 eV": 0.53}, "shares_at_the_fermi_level_percent": {"Lu 5d": 92, "Cl 3p": 2, "the rest": 6}, "states_at_the_fermi_level_per_eV_per_atom_of_its_element": {"Lu 5d": 0.39, "Lu 4f": 0.001, "H 1s": 0.001, "Cl 3p": 0.009}}, "ground_state": {"method": "r²SCAN+rVV10", "program": "our DFT code", "energy_above_hull_meV_per_atom": 0, "magnetic_order": "none"}, "notes_on_the_results": {"notes": ["Within 1.5 eV of the Fermi level the density of states, per eV and atom and averaged over about 0.1 eV, is highest (1.13) at +1.05 eV. It stays above half of that from +0.78 to +1.28 eV. Within 1.5 eV of the Fermi level it is lowest (0.029) at −0.25 eV."]}, "run_times": {"this_property": ["Our DFT code, r²SCAN+rVV10 single point with density of states (6 atoms, 11×11×11 k-mesh, 21×21×21 k-mesh for the density of states): 20 s on 16 vCPUs (AMD EPYC)."]}}